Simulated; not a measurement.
{"formula": "CsCrSe3", "space_group": "P-1", "property": "band gap", "method": {"name": "HSE06, without phonons or spin–orbit coupling", "program": "dft", "known_error": "In our tests on 44 magnetic insulators of 3d metals, HSE06 missed the measured gap, mostly an edge of absorption, by 0.7 eV on average, and was usually too wide."}, "notes": ["Whether the gap is direct is judged in the zone of the magnetic cell, which is twice as large as the crystal's primitive cell and folds its bands.", "HSE06 can open a false gap in a magnetic chalcogenide, pnictide or intermetallic compound of V, Cr, Fe, Co or Ni that is really a metal, or make a real gap far too wide: in one of our tests three times the measured one.", "The remaining notes are on the crystal's structure and ground state.", "r²SCAN+rVV10 can choose the wrong magnetic order, or give one to a crystal that really has none."], "values": {"band_gap_eV": 0.8, "gap_type": "indirect", "least_direct_gap_eV": 0.88}, "structure": {"cell": {"a": 6.641, "b": 7.668, "c": 7.06, "alpha": 93.5, "beta": 109.57, "gamma": 113.93}, "sites": [["Cs", "2i", 0.2293, 0.3807, 0.1747], ["Cr", "2i", 0.2255, 0.9273, 0.5138], ["Se", "2i", 0.1924, 0.6302, 0.6143], ["Se", "2i", 0.2064, 0.1859, 0.692], ["Se", "2i", 0.3472, 0.9576, 0.2381]], "relaxed_in": "r²SCAN+rVV10", "starting_structure": "a calculated one from the Open Quantum Materials Database"}, "ground_state": {"method": "r²SCAN+rVV10", "program": "dft", "energy_above_hull_meV_per_atom": 92, "band_gap_eV": 0.39, "magnetic_order": "antiferromagnetic"}, "run_times": {"this_property": ["HSE06 single point with band energies (20 atoms, 18 k-points, bands at 7 k-points, spin-polarised): 1.9 min on 32 vCPUs (Intel Xeon).", "PBEsol+U single point, 5 runs (20 atoms, 6 k-points, spin-polarised): 13 to 29 s each on 4 vCPUs (Intel Xeon), summing to 87 s.", "PBEsol+U search for the lowest filling of the orbitals (20 atoms, 6 k-points, spin-polarised, light settings): 33 s on 4 vCPUs (Intel Xeon).", "HSE06 single point (20 atoms, 18 k-points, spin-polarised): 55 s on 32 vCPUs (Intel Xeon).", "Together these used 97 vCPU-minutes."]}}